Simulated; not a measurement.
{"material": "amorphous Ge₃₉As₂₂Te₃₉", "nominal_atomic_percent": {"As": 22.0, "Ge": 39.0, "Te": 39.0}, "how_its_cells_were_made": "A learned potential (a NEP) cooled 6 melts of about 100 atoms (starting temperature 1200 K) at 0.7 K/ps, under 0.3 GPa, and another, PET-MAD, annealed them. VASP, in r²SCAN+rVV10 without spin, then relaxed each glass's atoms and volume at 0 K. The melts were cooled under a load, which was chosen to bring six trial glasses near their measured densities. So fast a quench leaves more disorder than a real glass has, and the composition may really crystallise or unmix.", "cells": 6, "density": {"method": "The volume that VASP's r²SCAN+rVV10 gave after the learned potential's quench.", "known_error": "It was about 4% under the measured density in 32 chalcogenide glasses and films.", "g_per_cm3": 5.33}, "thermal_conductivity": {"method": "Calculated by the harmonic theory of Allen and Feldman, in r²SCAN+rVV10 without spin, by our plane-wave PAW DFT code. That relaxed each cell's atoms again at its volume, to 0.003 eV/Å, and found its force constants by perturbation theory, at 300 eV and Γ. They were interpolated to 4×4×4 wavevectors, with the long-ranged forces of the Born charges. Those forces are left out in cells 1, 2, 3, 5 and 6, where the filled and empty levels at that k-point, which may be a defect's, lie within 0.5 eV, and the levels there are smeared by 0.05 eV. A mode's diffusivity sums its couplings to the others by the heat flux, and we gave that sum's delta function a Gaussian's standard deviation of 0.36 to 0.38 meV, which is four spacings of the lower half of the modes. The modes have Bose–Einstein statistics, and the structure is frozen at every temperature. Anharmonicity, the long free paths of sound waves, any electrons' heat and a film's interfaces are left out.", "known_error": "It usually reads low, and it failed its check on changes. For about 35 chalcogenide glasses and films at room temperature, it gave a median of about 0.75 of the measured value, and 0.6 to 1.15 for eight in ten. Most bulk selenides read about 0.7, as did Ge₂Sb₂Te₅, the best-measured film, while one laboratory's films and two Te-rich glasses mostly read high. It followed the changes among bulk Ge–Ga–Se glasses, but among like tellurides it did worse than assuming none. Other temperatures are unchecked, and many such glasses soften or crystallise below 600 K.", "numerical_tests": "In tests on about ten chalcogenide cells, another k-point moved the value at 300 K by up to 4%, and the recommended 500 eV by about 1% at most. Leaving out the Born charges' forces lowered it by 2 to 6%. VASP's force constants, with our own sum, gave 7% more in one cell. Twice the atoms moved GeSe₂'s by −1 ± 3%.", "at_300_k_w_per_m_k": 0.161, "its_standard_error_over_the_cells": 0.005, "by_cell_at_300_k_w_per_m_k": {"1": 0.175, "2": 0.17, "3": 0.145, "4": 0.168, "5": 0.158, "6": 0.152}, "thermal_diffusivity_at_300_k_mm2_per_s": 0.119, "by_temperature_w_per_m_k": {"100 K": 0.148, "150 K": 0.156, "200 K": 0.159, "250 K": 0.16, "300 K": 0.161, "400 K": 0.162, "500 K": 0.163, "600 K": 0.163}, "notes_on_the_results": {"cautions": ["Cell 6: It had an imaginary mode of 5.9 cm⁻¹ at Γ, and was pushed along that and relaxed again."]}}, "minimum_thermal_conductivity": {"method": "Cahill and Pohl's formula, for comparison, with the speeds of sound from Voigt's averages of VASP's r²SCAN+rVV10 elastic constants. For those a learned potential proposed how the ions follow a strain.", "known_error": "It reads high. For about 35 chalcogenides, the value at 300 K was a median 1.3 times the measured one, and 1.1 to 2.1 for eight in ten. Such cells' Young's moduli average about 14% under the measured ones, so the speeds are probably a little low.", "longitudinal_and_transverse_speeds_km_per_s": [2.7, 1.49], "at_300_k_w_per_m_k": 0.33, "at_high_temperature_w_per_m_k": 0.33}, "thermodynamics": {"method": "Our harmonic sums over the same r²SCAN+rVV10 modes of our DFT code, at constant volume.", "known_error": "They weren't checked against measurements. They leave out anharmonicity, expansion, the glass transition and the configurational entropy.", "heat_capacity_j_per_g_k": {"100 K": 0.195, "150 K": 0.227, "200 K": 0.242, "250 K": 0.249, "300 K": 0.253, "400 K": 0.258, "500 K": 0.26, "600 K": 0.261}, "vibrational_entropy_at_300_k_j_per_k_and_mole_of_atoms": 42.9, "zero_point_energy_mev_per_atom": 23.7}, "vibrations": {"method": "Our sums over the same harmonic r²SCAN+rVV10 modes and Allen–Feldman diffusivities of our DFT code, with the cells pooled. A participation ratio is 1 where all atoms share a mode's energy equally.", "known_error": "They weren't checked against measurements. In four cells of various glasses, VASP's wavenumbers agreed within about 5 cm⁻¹ (root mean square). So small a cell describes the lowest band poorly, and overstates a localised mode's participation ratio.", "columns": ["per cent of the modes", "their mean diffusivity in mm²/s", "per cent of the conductivity at 300 K", "their mean participation ratio at Γ", "per cent of the infrared intensity at Γ, by the Born charges of cell 4"], "by_wavenumber_per_cm": {"0 to 20": [1.5, 0.653, 8.7, 0.31, 0.2], "20 to 40": [8.3, 0.308, 22.3, 0.38, 2.9], "40 to 60": [12.7, 0.221, 24.3, 0.43, 6.4], "60 to 80": [13.7, 0.166, 19.7, 0.46, 6.9], "80 to 100": [10.0, 0.12, 10.4, 0.44, 7.7], "100 to 120": [5.9, 0.074, 3.7, 0.29, 7.5], "120 to 140": [5.3, 0.047, 2.1, 0.21, 10.7], "140 to 160": [6.1, 0.039, 2.0, 0.2, 11.2], "160 to 180": [7.0, 0.029, 1.7, 0.16, 11.8], "180 to 200": [6.6, 0.026, 1.4, 0.16, 9.5], "200 to 220": [7.8, 0.028, 1.7, 0.15, 9.5], "220 to 240": [7.3, 0.023, 1.3, 0.14, 9.7], "240 to 260": [5.8, 0.013, 0.6, 0.1, 3.2], "260 to 280": [1.8, 0.005, 0.1, 0.05, 2.8], "280 to 300": [0.1, 0.0, 0.0, 0.03, 0.0]}}, "run_times": ["r²SCAN+rVV10 relaxation, perturbation theory and Allen–Feldman sums in our DFT code, 5 runs (100 atoms): 868 to 1,921 s each on 16 vCPUs (AMD EPYC).", "r²SCAN+rVV10 relaxation, perturbation theory with a field and Allen–Feldman sums in our DFT code (100 atoms): 1,014 s on 16 vCPUs (AMD EPYC)."]}